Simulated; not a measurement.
{"formula": "Ga2S3", "space_group": "R-3m", "property": "pair of antisites", "of": {"defect": "Ga and S on each other's sites", "charge": 0}, "method": {"name": "r²SCAN+rVV10 supercell, relaxed in a fixed cell", "program": "dft", "known_error": "It wasn't checked against measurement; in our tests larger cells changed it by up to 0.52 eV, and may change it by more where the two atoms aren't neighbours or leave their sites."}, "notes": ["Only the neutral defect was calculated, though in a crystal with a gap a charged one may cost less.", "An element's sites are numbered in the order in which the structure lists them."], "caution": "The crystal's structure or ground state is in some doubt; see the notes after the results.", "values": {"energy_to_exchange_two_nearby_atoms_eV": null}, "structure": {"cell": {"a": 3.527, "c": 26.258}, "sites": [["Ga", "6c", 0, 0, 0.3979], ["S", "3a", 0, 0, 0], ["S", "6c", 0, 0, 0.2256]], "relaxed_in": "r²SCAN+rVV10", "starting_structure": "a calculated one from the Materials Cloud three-dimensional crystals database, as copied in the data set Massive Atomic Diversity"}, "ground_state": {"method": "r²SCAN+rVV10", "program": "dft", "energy_above_hull_meV_per_atom": 144, "magnetic_order": "none"}, "notes_on_the_results": {"notes": ["Its energy isn't settled. Of the 25 atoms over 5.1 Å away, it moves 1 by more than the 0.5 Å that is allowed. The largest such move is S's 0.50 Å, so the supercell may be too small for it, or the crystal unstable. The crystal itself has a lower form, into which the defect lets it relax. With both atoms back on their own sites, the supercell of 60 atoms relaxes to 39 meV per atom under the crystal, or 2.36 eV in all. There S has moved furthest, by 0.66 Å, and to within 0.1 Å the space group is P1. In a supercell of 60 atoms that repeats every 10.6 Å, the calculation gave 3.13 eV for the exchange of Ga–S2 (2.33 Å). That is after 0.76 eV was taken off, by an estimate, for electrons or holes that crowd the bands. The swap is set against the supercell relaxed without it, which lies 2.36 eV under the undistorted crystal. A lone swap's energy in this crystal may be very different, so nothing here counts as a value. A learned potential (PET-OMat) finds the crystal itself ready to distort, as DFT does, so DFT started from the undistorted crystal. Other minima weren't looked for, and one may be lower.", "The remaining notes are on the crystal's structure and ground state.", "The crystal lies 144 meV per atom above another structure of this formula, a measured one (COD 8101056) in space group Cc.", "At its size, the gap in r²SCAN+rVV10 is typically 20 to 40% too narrow, by our tests, and can be under half the real one."]}, "run_times": {"this_property": ["The learned potential PET-OMat, relaxations of a supercell with an antisite pair (60 atoms, 2 defect positions): 28 s on 16 vCPUs (Intel Xeon).", "r²SCAN+rVV10 relaxation in a fixed cell, 3 runs (60 atoms, 12 k-points): from 85 s (14 steps) to 2.8 min (10 steps) on 16 vCPUs (Intel Xeon), summing to 6.7 min.", "r²SCAN+rVV10 single point, 6 runs (60 atoms): from 52 s (12 k-points, spin-polarised) to 2.2 min (36 k-points) on 16 vCPUs (Intel Xeon), summing to 7.5 min.", "r²SCAN+rVV10 single point, 2 runs (5 atoms): 9 s (144 k-points) and 11 s (432 k-points) on 4 vCPUs (Intel Xeon).", "Together these used 3.9 vCPU-hours.", "Its runs, timed or not, include those on the perfect crystal."]}}